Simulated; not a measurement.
{"formula": "CuNiCr4Se8", "space_group": "F-43m", "property": "plasma frequency and Fermi velocity", "method": {"name": "r²SCAN", "program": "The DFT code and BoltzTraP2 26.3.1", "known_error": "In our tests on 28 metals, its plasma frequencies missed the measured ones by 13% in the median and were mostly too high, most of all in the magnets Fe and FeSn, at 1.7 and 2.6 times the measured."}, "notes": ["BoltzTraP2 interpolated the bands from 35 irreducible k-points. The sums over the Fermi surface are at 300 K, without spin–orbit coupling. The plasma frequency is Drude's, unscreened. All electrons are taken to have one mean free path λ, which isn't calculated. Correlations that make electrons heavier are left out.", "These are the figures of the magnetic order that is given, and can change much with that order.", "The remaining notes are on the crystal's structure and ground state.", "Without a U, r²SCAN can turn an insulating sulfide or selenide with moments into a metal, as r²SCAN did GaV₄S₈ in our tests, though most such metals had no gap in HSE06 either.", "r²SCAN can give a metal moments that are too large, or that the real one lacks, and can choose the wrong order."], "values": {"plasma_frequency_eV": 1.38, "rms_fermi_velocity_1e5_m_per_s": 1.8, "resistivity_times_mean_free_path_1e-16_ohm_m2": 66.0, "spin_polarisation_of_current_percent": -59}, "structure": {"cell": {"a": 10.362}, "sites": [["Cu", "4a", 0, 0, 0], ["Ni", "4c", 0.25, 0.25, 0.25], ["Cr", "16e", 0.6259, 0.6259, 0.6259], ["Se", "16e", 0.3811, 0.3811, 0.3811], ["Se", "16e", 0.8676, 0.8676, 0.8676]], "relaxed_in": "r²SCAN", "starting_structure": "a calculated one from the Materials Project"}, "ground_state": {"method": "r²SCAN", "program": "dft", "energy_above_hull_meV_per_atom": 2, "magnetic_order": "ferrimagnetic"}, "notes_on_the_results": {"notes": ["The mean plasma frequency is 0.63 eV for the majority spin and 1.23 eV for the minority spin, which add in squares. In these sums the two spins have 0.38 and 0.07 states per eV and atom, with root-mean-square velocities of 0.89 and 4.06 × 10⁵ m/s. With one relaxation time, the current's spin polarisation is 59%, in favour of the minority spin."]}, "run_times": {"this_property": ["r²SCAN single point with band energies, 3 runs (14 atoms, 7×7×7 k-mesh, spin-polarised): from 25 s (bands at 20 k-points) to 1.8 min (bands at 320 k-points) on 16 vCPUs (AMD EPYC), summing to 2.9 min.", "BoltzTraP2, band interpolation and Boltzmann transport, 2 runs (14 atoms, 9 bands): 4 s (20 irreducible k-points) and 5 s (35 irreducible k-points) on 4 vCPUs (AMD EPYC).", "Together these used 47 vCPU-minutes."]}}